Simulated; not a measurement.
{"formula": "VCuZn2", "space_group": "P4/mmm", "property": "magnetic ground state among collinear orders", "method": {"name": "r²SCAN", "program": "dft", "known_error": "On metals of V to Ni other than oxides and halides in our tests, it told rightly whether a magnet has a net moment or is an antiferromagnet in 82 of 96, made strong magnets' net moments 14% too large on average, and gave moments to 13 of 22 that have no magnetic order. Its competing phases and elements may have used any of our builds. Put on one zero, their energies agreed within 0.13 meV per atom in nine of ten, but about one magnetic run in fifty ended in another state."}, "notes": ["The moments are spins alone, and a site's is that within a sphere whose radius is about 0.4 of its atom's shortest bond.", "Plain r²SCAN's moments in the antiferromagnetic metals that we tested were about right where the measured ones are large, but 1 to 2 μB too high where those are about 2 μB or less. Plain r²SCAN also gives moments, small or large, to many metals that have no magnetic order."], "caution": "Some of these results are doubtful; see the notes after them.", "values": {"magnetic_order": "antiferromagnetic", "kind_of_order_is_decided_in_this_method": true, "net_moment_μB_per_formula_unit": 0.0, "site_moments_μB": {"V": [1.75, -1.75]}, "list_of_orders": [{"order": "the ground state's order (spins opposed in all of the V–V pairs at 2.70 Å and all at 7.23 Å)", "energy_meV_per_magnetic_atom": -181}, {"order": "spins opposed in all of the V–V pairs at 2.70 Å and none at 7.23 Å", "energy_meV_per_magnetic_atom": -137}, {"order": "spins opposed in half of the V–V pairs at 2.70 Å and all at 7.23 Å (1.0 μB on V)", "energy_meV_per_magnetic_atom": -18.5}, {"order": "no moments", "energy_meV_per_magnetic_atom": 0}]}, "structure": {"cell": {"a": 2.7, "c": 7.229}, "sites": [["V", "1a", 0, 0, 0], ["Cu", "1b", 0, 0, 0.5], ["Zn", "2h", 0.5, 0.5, 0.2669]], "relaxed_in": "r²SCAN", "starting_structure": "a calculated one from the Alexandria database"}, "ground_state": {"method": "r²SCAN", "program": "dft", "energy_above_hull_meV_per_atom": 0}, "notes_on_the_results": {"notes": ["By their coarse meshes of k-points, the list's energies can be several meV off.", "Spins are opposed in all of the V–V pairs at 2.70 Å and in none at 3.82 Å. The spins form alternating (111) layers, 1.8 Å apart. Only some starts reach its moments, and DFT often gives such a metal moments that the real one lacks, so this one's may not be real.", "This is the lowest state found from 14 collinear starts. The list's distances and energies, per V, are from rougher runs with fewer k-points, on one structure close to the final one. With the two compared states relaxed and with the full k-points, this state lies 154 meV per V below the state without moments."]}}